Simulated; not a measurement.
{"fragment": "SiCH3", "formula": "SiCH3", "face": "δ-Ni₂Si(100)", "about": "Part of a network of reactions for the thermal atomic layer deposition of Ni2Si on itself. The slab was cut from the crystal at rev-vdW-DF2's lattice (a = 5.016, b = 3.715, c = 7.040 Å), and is 6.9 Å thick, with its lowest 44% of atoms held and Ni outermost. In rev-vdW-DF2 it had the lowest surface energy, by only 1 to 3%, of 57 endings of 9 low-index faces that aren't polar, each in its smallest cell, at chemical potentials midway between those of the film's equilibria with its two neighbouring solids. In rev-vdW-DF2's tests of this slab with Cl, CO and an adatom, a finer k-mesh than the energies' moved an energy of adsorption by up to 0.007 eV (0.5%), a wider cell (where the site was the same) by 0.009 eV (0.7%), and more held layers by 0.07 eV (5.0%), where the percentages are of those energies' mean size. The film is taken to be this form of the crystal, though it may grow in another, or be amorphous.", "method": "Plane-wave PAW DFT. rev-vdW-DF2 made the structures and vibrations, from starts that learned potentials proposed, and r²SCAN+rVV10, optB88-vdW and RPBE are single points on those structures. optB88-vdW is close kin to rev-vdW-DF2, so their agreement shows little, and RPBE has no dispersion, so it binds large fragments too weakly. A star marks what is adsorbed. Each fragment is alone in its cell on a clean face, where a film that grows is crowded and rough. Energies are electronic, with no zero-point energy unless they say so. The slab is Ni48Si24, with its lowest 32 atoms held, in a cell of 1.05 nm² by 22.5 Å, with a dipole correction. Its k-mesh is 2×2 shifted for structures and 3×3 for energies, which are extrapolated from a Gaussian smearing of 0.2 eV. Each energy had a search for lower electronic states. rev-vdW-DF2's also tested for a magnet, and the other methods have spin only where it found one. Free molecules and solids were relaxed in rev-vdW-DF2 too, in cells and meshes of their own, and each method has one cutoff for them and the slab. Atoms count as bonded within 1.22 times the sum of their covalent radii plus 0.1 Å, and hollows of different stacking aren't told apart. Wavenumbers are with the slab held still, so by the reduced mass the stretch of a bond to one of its atoms is too low, by up to about half where that atom is much the lighter.", "search": "The learned potential PET-MAD relaxed 40 starts, which were made by docking it at random sites. It then tried 16 changes to the lowest. Another learned potential relaxed 96 more starts. DFT relaxed 5 of the proposed structures.", "known_errors": ["Against 9 binding energies of H, O and small molecules on Ru, Rh and Ir, derived from measurements, the mean absolute error was 0.33 eV (29% of the mean size) in rev-vdW-DF2, 0.49 (43%) in r²SCAN+rVV10, 0.33 (29%) in optB88-vdW and 0.29 (25%) in RPBE. In rev-vdW-DF2, all of them were too strong. RPBE's error is mostly that of NH₃ and two alkanes, which it binds too weakly or not at all. In rev-vdW-DF2, 7 differences between them of over 0.2 eV (0.61 on average) were 25% off, and 100% had the right sign. So rev-vdW-DF2 missed our pass mark (0.2 eV and 25%, with differences under 50% off and 85% right in sign). Trends between faces are barely tested. No measured case had a halogen, a precursor or a large ligand, or was on Mo or a compound.", "A random 75 early fragments were searched again, about three times as hard and from another seed. In rev-vdW-DF2 that found a state over 0.1 eV lower (3% of a mean formation energy) in 6 of them, by at most 0.8 eV. The larger ones among them had had about 50 to 65 starts on PET-MAD, where later ones have 112."], "formation_energy_eV": {"reaction": "CH4(g) + SiH4(g) → SiCH3* + 2.5 H2(g)", "rev-vdW-DF2": -0.78, "r²SCAN+rVV10": -0.89, "optB88-vdW": -0.62, "RPBE": -0.28, "range": "0.61 eV, 95% of their mean size (0.27 eV without RPBE)", "signs": "agree"}, "in_rev-vdW-DF2": {"bonded": "Si to 4 Ni and 3 Si", "bonds_to_the_slab_Å": {"Si5–Ni(s)": [2.34, 2.34, 2.38, 2.7], "Si5–Si(s)": [2.53, 2.53, 2.66]}, "own_bonds_Å": {"C1–H2": 1.1, "C1–H3": 1.1, "C1–H4": 1.1, "C1–Si5": 1.89}, "bader_charge_e": 0.39, "bader_charges_e": {"C1": -0.69, "H2": 0.03, "H3": 0.03, "H4": 0.03, "Si5": 0.99}, "work_function_eV": {"clean": 4.95, "with_it": 4.66}, "d_band_centre_of_the_bonded_atoms_when_clean_eV": -1.72, "largest_move_of_a_slab_atom_Å": 0.23, "wavenumbers_cm-1": "89 116 128 152 237 261 674 755 769 1216 1389 1396 2942 3025 3040", "poses_and_their_eV_above_it_on_the_structures_mesh": [["Si to 4 Ni and 3 Si", 0.0], ["Si to 4 Ni and 1 Si", 0.13], ["Si to 3 Ni and 1 Si", 0.19]], "structure_Å": "C1 0.00 0.00 2.24; H2 -0.25 1.02 2.55; H3 1.03 -0.23 2.55; H4 -0.69 -0.70 2.73; Si5 -0.19 -0.20 0.37; Ni(s) -0.25 -0.26 -2.01; Ni(s) 1.34 1.42 -1.14; Si(s) -1.94 -2.04 -0.46; Si(s) 2.08 -0.75 -0.59; Si(s) -0.87 2.04 -0.59; Ni(s) 0.32 -2.25 -0.62; Ni(s) -2.27 0.21 -0.62"}, "run_times": ["a search for a fragment's poses with the learned potential PET-MAD (77 atoms): 162 s on 16 vCPUs (AMD EPYC).", "relaxations with a learned potential, and not DFT (77 atoms): 18 s on one shared H100.", "rev-vdW-DF2 relaxation of a slab, 6 runs (72 to 77 atoms): 23 to 391 s each on 16 vCPUs (AMD EPYC, Intel Xeon).", "rev-vdW-DF2 single point on a slab, with a search for lower electronic states, 3 runs (72 to 77 atoms): 21 to 264 s each on 16 vCPUs (AMD EPYC).", "r²SCAN+rVV10 single point on a slab, with a search for lower electronic states, 2 runs (72 to 77 atoms): 89 to 178 s each on 16 vCPUs (AMD EPYC, Intel Xeon).", "optB88-vdW single point on a slab, with a search for lower electronic states, 2 runs (72 to 77 atoms): 32 to 44 s each on 16 vCPUs (AMD EPYC).", "RPBE single point on a slab, with a search for lower electronic states, 2 runs (72 to 77 atoms): 26 to 398 s each on 16 vCPUs (AMD EPYC, Intel Xeon).", "rev-vdW-DF2 force constants of an adsorbate by finite differences in the DFT code (77 atoms): 301 s on 16 vCPUs (AMD EPYC)."]}